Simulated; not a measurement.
{"series": "RuO4* → RuO3* + O* on Ru(10-15)", "what_changes": "the layer that covers the face", "about": "These values are gathered from the members' own records, and the series may have further members that aren't given here. A pair of members is compared in the methods that have both. The methods disagree on it if two put it in opposite orders, each by more than any stated margin, and it's otherwise too close to tell if one is within that margin. Signs are counted likewise. A percentage is null where the mean size is within the margin. Agreement between methods doesn't show that they're right.", "quantities": [{"quantity": "the top above the free molecule, in eV", "methods_and_checks": ["Plane-wave PAW DFT. rev-vdW-DF2 made the structures and vibrations, from starts that learned potentials proposed, and r²SCAN+rVV10, optB88-vdW and RPBE are single points on those structures. optB88-vdW is close kin to rev-vdW-DF2, so their agreement shows little. RPBE has no dispersion, so it binds large fragments too weakly, to the slab and to each other. A star marks what is adsorbed. Energies are electronic, with no zero-point energy unless they say so. PET-MAD ran with D3 dispersion. A covered cell keeps its whole layer, and no barrier to getting through that is counted. Against 15 barriers of small molecules on Ru, Rh, Ir and NiAl, derived from measurements (three are those of functionals that match molecular beams, one of them RPBE), the mean absolute error was 0.41 eV (46% of the mean size) in rev-vdW-DF2, 0.50 (55%) in r²SCAN+rVV10, 0.35 (39%) in optB88-vdW and 0.16 (18%) in RPBE. On average rev-vdW-DF2 put the 7 from the gas 0.56 eV (77%) too low, the 5 splittings on the surface 0.29 eV (31%) too low and the 3 recombinations 0.28 eV (22%) too high. In rev-vdW-DF2, 29 differences between them of over 0.2 eV (0.87 on average) were 58% off, and 86% had the right sign. So rev-vdW-DF2 missed our pass mark (0.2 eV and 25%, with differences under 50% off and 85% right in sign). RPBE met it. Trends between faces are barely tested. No measured case had a halogen, a precursor or a large ligand, or was on Mo or a silicide. That check is of clean faces. Among spectators only two values were checked, water's binding among O on Ru and CO's barrier to burning among O on Rh (with 0.44 of a layer, against the measured 0.5), and the mean absolute error was 0.18 eV (20% of the mean size) in rev-vdW-DF2, 0.33 (37%) in r²SCAN+rVV10, 0.18 (21%) in optB88-vdW and 0.27 (30%) in RPBE. These are too few for a pass."], "members": [{"member": "none", "rev-vdW-DF2": -6.46, "r²SCAN+rVV10": -7.26, "optB88-vdW": -6.45, "RPBE": -4.57}, {"member": "Si*, 8 in the cell, or 5.9 a nm²", "note": "On the lowest proposed path DFT found no saddle, and its start relaxed straight to the products. Its own record lists doubts.", "r²SCAN+rVV10": -7.41, "optB88-vdW": -6.29, "RPBE": -4.24}, {"member": "CO*, 12 in the cell, or 8.9 a nm²", "note": "The saddle's mode hardly changes the reacting Ru–O distance, so it's mainly another motion, such as a turn, a slide or an approach to the slab. Its own record lists doubts. ", "rev-vdW-DF2": -3.81, "r²SCAN+rVV10": -4.94, "optB88-vdW": -3.33, "RPBE": -0.22}, {"member": "NH*, 12 in the cell, or 8.9 a nm²", "note": "On the lowest proposed path DFT found no saddle, and its start relaxed straight to the products. Its own record lists doubts. ", "rev-vdW-DF2": -4.22, "r²SCAN+rVV10": -5.03, "optB88-vdW": -4.14, "RPBE": -1.68}, {"member": "O*, 12 in the cell, or 8.9 a nm²", "note": "The saddle's mode hardly changes the reacting Ru–O distance, so it's mainly another motion, such as a turn, a slide or an approach to the slab. Its own record lists doubts. ", "rev-vdW-DF2": -3.13, "r²SCAN+rVV10": -3.71, "optB88-vdW": -3.11, "RPBE": -1.06}, {"member": "H*, 20 in the cell, or 14.8 a nm²", "note": "Its own record lists doubts. ", "rev-vdW-DF2": -4.22, "r²SCAN+rVV10": -4.98, "optB88-vdW": -4.07, "RPBE": -1.98}]}]}